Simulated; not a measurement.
{"formula": "CmIr2", "space_group": "Fd-3m", "property": "magnetic ground state among collinear orders", "method": {"name": "r²SCAN", "program": "dft", "known_error": "On compounds of Ce, Yb and the actinides in our tests, it told rightly whether a magnet has a net moment or is an antiferromagnet in 29 of 41, and gave moments to 30 of 43 that have no magnetic order."}, "notes": ["The moments are spins alone, and a site's is that within a sphere whose radius is about 0.4 of its atom's shortest bond.", "The values with spin–orbit coupling rest on a further run, with no atom moved and the spins started along c. All the others leave it out.", "The polarisation is averaged over about 0.1 eV.", "Nearly all the compounds of Cm from which the hull is built are copies of like elements' compounds, so a missing competing phase is likelier than usual.", "r²SCAN can choose the wrong magnetic order in a metal."], "caution": "Some of these results are doubtful; see the notes after them.", "values": {"magnetic_order": "ferromagnetic", "kind_of_order_is_decided_in_this_method": true, "net_moment_μB_per_formula_unit": 6.99, "magnetisation_T": 1.49, "site_moments_μB": {"Cm": 6.87, "Ir": -0.08}, "spin_polarisation_at_fermi_level_percent": 18, "with_spin_orbit": {"sizes_of_spin_moments_μB": {"Cm": 6.69}, "net_spin_moment_μB_per_formula_unit": 6.76}, "without_it_on_the_same_k_points": {"sizes_of_spin_moments_μB": {"Cm": 6.87}, "net_spin_moment_μB_per_formula_unit": 6.95}, "list_of_orders": [{"order": "parallel spins", "energy_meV_per_magnetic_atom": 0}, {"order": "spins opposed in 3/4 of the Cm–Cm pairs at 3.29 Å and 1/4 at 6.29 Å", "energy_meV_per_magnetic_atom": 9.3}, {"order": "spins opposed in half of the Cm–Cm pairs at 3.29 Å and half at 6.29 Å", "energy_meV_per_magnetic_atom": 15.4}, {"order": "spins opposed in 1/4 of the Cm–Cm pairs at 3.29 Å and 7/12 at 6.29 Å", "energy_meV_per_magnetic_atom": 16.6}, {"order": "spins opposed in all of the Cm–Cm pairs at 3.29 Å and all at 6.29 Å", "energy_meV_per_magnetic_atom": 27}]}, "structure": {"origin_choice": 2, "cell": {"a": 7.591}, "sites": [["Cm", "8a", 0.125, 0.125, 0.125], ["Ir", "16d", 0.5, 0.5, 0.5]], "relaxed_in": "r²SCAN", "starting_structure": "a measured one from the Crystallography Open Database"}, "ground_state": {"method": "r²SCAN", "program": "dft", "energy_above_hull_meV_per_atom": 0}, "notes_on_the_results": {"notes": ["By their coarse meshes of k-points, the list's energies can be several meV off.", "This is the lowest state found from six collinear starts. The list's distances and energies, per Cm, are from rougher runs with fewer k-points, on the structure relaxed from parallel spins. With the full k-points, and relaxed only where that promised a gain, the best other state lies 10.3 meV per Cm higher. The list leaves out further states, from +17.8 up.", "Spin–orbit coupling takes the ground state's density of states at the Fermi level from 0.45 to 0.65 per eV per atom. So large a change may come from a sharp peak, and is then unreliable."]}}